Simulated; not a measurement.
{"formula": "Ca3Pd2Cu7", "space_group": "R-3m", "property": "optical response and colour of a metal", "method": {"name": "r²SCAN", "program": "dft", "known_error": "In our tests on 21 metals, its reflectance near 633 nm missed the measured one by 4 percentage points in the median, but by 19 to 28 in copper, TiN and AuAl₂, and in an earlier test by 38 in VN."}, "notes": ["The spectrum is that of independent particles, without local fields or spin–orbit coupling. The free electrons' damping isn't calculated, but taken as 0.1 eV. The transitions between bands are smeared by 0.1 eV, and their lifetimes, which would smooth peaks and dips, are left out.", "A reflectance is a flat surface's at normal incidence, and the colour is that of its mirror reflection in daylight. They and ε are means over polarisations. The film is free-standing and has that mean ε, and the sunlight is AM1.5G. The sphere is far smaller than the wavelength, and a value for a range is a mean over photon energy.", "r²SCAN puts the filled d bands of Cu too high, so any transitions from them begin too low, in a true metal by some tenths of an eV.", "The lowest plasmon is taken as the first energy at which ε₁ rises through zero with an ε₂ under 2, or under 5 if that zero is sharp. The strongest peak of energy loss can lie far higher. Over 8 eV ε₁ often grazes zero, so the plasmon can be many eV wide, and another zero could have counted. Its energy hasn't been tested against measurement."], "values": {"unscreened_plasma_energy_of_free_electrons_eV": 4.79, "polarisation_of_plasmon_and_onset": "none, as they are those of the mean ε", "lowest_plasmon_eV": 8.55, "interband_onset_eV": null, "reflectance_percent": {"450 nm": 51, "550 nm": 54, "633 nm": 60, "650 nm": 61}, "permittivity_at_633_nm": {"ε1": -6.8, "ε2": 11}, "interband_ε2": {"0.5 eV": 82, "0.75 eV": 41, "1 eV": 31, "1.25 eV": 19, "1.5 eV": 15, "2 eV": 11, "3 eV": 8.0, "5 eV": 4.7}, "plasmonic_quality_−ε1/ε2_at_633_nm": 0.62, "colour_CIELAB": {"L*": 79, "a*": 3, "b*": 4, "C*": 5}, "sunlight_absorbed_by_an_opaque_piece_percent": 33, "daylight_through_a_10_nm_film_percent": 38, "width_of_hyperbolic_range_eV": 0.0, "absorption_of_a_small_sphere_in_water_um2_per_um3": {"400 to 700 nm": 26, "700 to 1350 nm": 5.1}, "mean_interband_ε2_from_800_to_2500_nm": 33}, "structure": {"cell": {"a": 5.144, "c": 25.578}, "sites": [["Ca", "3a", 0, 0, 0], ["Ca", "6c", 0, 0, 0.1403], ["Pd", "6c", 0, 0, 0.3323], ["Cu", "3b", 0, 0, 0.5], ["Cu", "18h", 0.166, 0.834, 0.4172]], "relaxed_in": "r²SCAN", "starting_structure": "a calculated one from the Alexandria database"}, "ground_state": {"method": "r²SCAN", "program": "dft", "energy_above_hull_meV_per_atom": 64, "magnetic_order": "none"}, "notes_on_the_results": {"notes": ["With the transitions between bands, the lowest plasmon lies at 8.55 eV, where the mean ε₁ rises through zero and ε₂, with the free electrons' part, is 1.7. By axis, the lowest plasmons are: none under 8 eV across c and 7.56 eV along c.", "The mean ε₂ of the transitions between bands is already over 1 at 0.3 eV, the lowest energy that is looked at, so no onset is given. A clear window, in which it stays under 1 just above the plasmon, is looked for only where the plasmon lies under 5 eV.", "At 633 nm, depending on the polarisation, it reflects 58% across c and 64% along c, a contrast of 6 points.", "The absorption of a small sphere of it in water has no strong, clear peak between 0.5 and 5 eV, but rises to 95 μm² per μm³ by 5 eV. The sphere's plasmon needs ε₁ near −3.5 and a small ε₂.", "From 7.56 eV to 8 eV, the highest that is looked at, ε₁ is negative for one polarisation and positive for another. But to count as hyperbolic it has to be larger in size than ε₂ in both, and no such range is 0.05 eV wide. Within that stretch it comes nearest at 7.80 eV, where ε is −0.51 + 2.1i across c and 0.18 + 1.9i along c."]}, "run_times": {"this_property": ["r²SCAN single point with independent-particle optics (12 atoms, 338 k-points, 169-point k-mesh for the optics, 185 bands, k·p interpolation between the k-points): 58 s on 4 vCPUs (AMD EPYC)."]}}